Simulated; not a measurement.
{"formula": "V2SiC", "space_group": "P6_3/mmc", "property": "orbital make-up of the electronic states", "method": {"name": "r²SCAN, with Löwdin's projections of the states", "program": "our DFT code", "known_error": "In our tests on 61 crystals, our DFT code and VASP agreed within 0.05 eV on a centre and 1 point on a share nine times in ten, but another choice of orbitals often changes a share by 10 to 60% of itself, and typically moves a centre by 0.1 eV, or by 0.3 for an early metal's d and 0.7 for a metal's p."}, "notes": ["Our DFT code projects the states on free atoms' orbitals, made orthogonal by Löwdin's method, and our own script averages over energy, so counts and shares are approximate.", "A shell's centre is the mean energy of the middle 80% of its filled states, over all its element's atoms, and its marks are the means around their 10% and 90% points. Its count includes its share of the bonds, so a formally empty shell has one too.", "Energies are from the Fermi level, and states are counted down to −17 eV. A shell may have gaps between its marks, so its centre is a mean and needn't be a level. Weight in a distant band can pull a mark far out, and the centre too.", "Densities of states are of both spins, and are converged to about 5%, except beside narrow peaks and in dips. Those at the Fermi level are averaged over about 0.1 eV, so beside a steep edge they take in its tail.", "The rest of the states lies in shells that aren't named, such as most elements' outer s, or in no orbital, as between the atoms. Most metals' empty p shells aren't projected on, so their neighbours' counts and shares take in part of that weight."], "structure": {"cell": {"a": 2.947, "c": 11.884}, "sites": [["V", "4f", "1/3", "2/3", 0.5935], ["Si", "2c", "1/3", "2/3", 0.25], ["C", "2a", 0, 0, 0]], "relaxed_in": "r²SCAN", "starting_structure": "a calculated one from the Alexandria database"}, "values": {"filled_shells": {"V 3d": {"electrons_per_atom": 4.0, "centre_eV": -2.95, "lower_mark_eV": -6.9, "upper_mark_eV": -0.5}, "Si 3p": {"electrons_per_atom": 2.8, "centre_eV": -4.11, "lower_mark_eV": null, "upper_mark_eV": -1.8}, "C 2p": {"electrons_per_atom": 3.3, "centre_eV": -4.74, "lower_mark_eV": -6.3, "upper_mark_eV": -3.4}}, "states_at_the_fermi_level_per_eV_per_atom": 0.48, "mean_states_per_eV_per_atom_in_ranges_from_the_fermi_level": {"−1.5 to 0 eV": 0.43, "−0.3 to 0 eV": 0.38, "0 to 0.3 eV": 0.57, "0 to 1.5 eV": 0.9}, "shares_at_the_fermi_level_percent": {"V 3d": 89, "Si 3p": 7, "C 2p": 2, "the rest": 3}, "states_at_the_fermi_level_per_eV_per_atom_of_its_element": {"V 3d": 0.86, "Si 3p": 0.13, "C 2p": 0.034}}, "ground_state": {"method": "r²SCAN", "program": "our DFT code", "energy_above_hull_meV_per_atom": 41, "magnetic_order": "none"}, "notes_on_the_results": {"notes": ["Part of Si 3p lies far down, among the s bands, which pull its lower mark down to −8.5 eV, so that isn't given as a value.", "Within 1.5 eV of the Fermi level the density of states, per eV and atom and averaged over about 0.1 eV, is highest (1.50) at +1.25 eV. Within 1.5 eV of the Fermi level it is lowest (0.34) at the lower end of that range."]}, "run_times": {"this_property": ["Our DFT code, r²SCAN single point with density of states (8 atoms, 588 k-points, 4,056-point k-mesh for the density of states): 24 s on 4 vCPUs (AMD EPYC)."]}}